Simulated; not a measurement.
{"material": "amorphous Ge₂Sm₂O₇ on GaN", "family": "amorphous insulators on GaN and silicon carbide", "design": {"channel": "GaN", "host": "Sm", "guest": "Ge", "share": 0.5, "nitrogen": 0}, "what": "one periodic stack of amorphous Ge₂Sm₂O₇ and GaN(0001), with two interfaces", "formula": "Ga120Sm20Ge20H18N120O79", "method": "Quenched from the melt with the learned potential PET-MAD, and partly relaxed in r²SCAN (our DFT code) with the channel's inner planes held. The barriers use this stack's line-up, HSE06 edges for the channel, and dielectric-dependent PBE0 edges for the vibrating glass. The channel is two mirrored halves, whose backs are capped with hydrogen and face each other across a gap.", "check_against_measurements": {"summary": "Barriers for holes were compared with 18 photoemission values from three groups, mostly of simple oxides on GaN. A change of insulator within one group's values was 0.63 eV off, against 1.03 eV for predicting no change, but among the metal oxides alone it was hardly better than predicting no change. Barriers for electrons failed the same check (1.6 eV off, no better than no change), and oxynitrides, the interface's own dipole and the other properties are unchecked.", "properties": {"barrier for holes": {"bar": "missed, with an error in a change of 0.63 eV, where 0.5 was allowed and predicting no change gives 1.03", "least_change_taken_as_resolved": "0.65 eV"}}, "failed": {"barrier for electrons": "an error in a change of 1.63 eV, against a bar of 0.50 and 1.60 for predicting no change"}}, "known_limit": "Against 12 measured cases on GaN and SiC, ten of this method's conduction edges were within about 0.8 eV, as often high as low. MgO's was about 3 eV too low, and that of an oxide of Al and Ti 1.5 eV too high. So a change in the barrier for electrons between insulators was no better than predicting none. Where our DFT code holds a lanthanide's 4f shell in the core, it uses pslibrary's PAW files with an added f projector. That projector was set by agreement with VASP, so a repeat in VASP isn't wholly independent.", "caveats": ["The learned potential treated Sm as Y. DFT has Sm with its 4f shell in the core, so the edges leave out any 4f levels.", "By our own rule, a cell is partly crystallised if its cations' strongest Bragg peak is over half a perfect crystal's. Glassy ones have 0.15 to 0.4 of it, and some lie between.", "The hybrid's gaps of these glasses can miss those of real films by about 2 eV either way. Silica's is 9.9 eV against a measured 8.9 (Afanas'ev and Stesmans, 2000), and MgO's barriers on GaN are 2.3 eV for holes and 0.1 for electrons, against a measured 1.2 and 2.8 (Supardan and colleagues, 2019)."], "quench_ps": 13.8, "partly_crystallised": false, "strongest_bragg_peak_of_the_cations": 0.281, "barriers_ev": {"electrons": 1.125, "holes": 1.505}, "r2scan_gap_at_one_k_point_ev": 2.166, "largest_force_left_ev_angstrom": 0.067, "structure_from_learned_potential": {"lattice_angstrom": [[9.567, 5.524, 0.0], [-9.567, 5.524, 0.0], [0.0, 0.0, 45.953]], "sites_fractional": [["Ga", 0.9971, 0.5001, 0.6081], ["Ga", 0.1674, 0.8355, 0.6082], ["Ga", 0.0007, 0.0016, 0.6098], ["Ga", 0.1635, 0.3411, 0.6108], ["Ga", 0.3295, 0.6686, 0.6094], ["Ga", 0.3389, 0.1803, 0.6129], ["Ga", 0.5004, 0.5082, 0.6086], ["Ga", 0.6629, 0.8386, 0.6147], ["Ga", 0.4965, 0.0045, 0.6106], ["Ga", 0.6691, 0.3407, 0.6087], ["Ga", 0.8374, 0.6714, 0.6104], ["Ga", 0.836, 0.1687, 0.6106], ["N", 0.1648, 0.6692, 0.5954], ["N", 0.332, 0.0088, 0.5974], ["N", 0.1681, 0.1733, 0.5985], ["N", 0.3318, 0.5031, 0.596], ["N", 0.4973, 0.8374, 0.5973], ["N", 0.5013, 0.3402, 0.5958], ["N", 0.6705, 0.6757, 0.598], ["N", 0.8314, 0.9975, 0.5972], ["N", 0.6664, 0.1697, 0.5976], ["N", 0.8342, 0.5056, 0.5952], ["N", 0.0025, 0.8377, 0.5958], ["N", 0.9973, 0.3338, 0.595], ["Ga", 0.1666, 0.6668, 0.5533], ["Ga", 0.3337, 0.002, 0.5543], ["Ga", 0.1674, 0.1679, 0.5549], ["Ga", 0.3327, 0.4999, 0.5537], ["Ga", 0.5005, 0.8339, 0.5546], ["Ga", 0.4997, 0.3337, 0.5537], ["Ga", 0.6678, 0.669, 0.5548], ["Ga", 0.8323, 0.9987, 0.5546], ["Ga", 0.667, 0.1669, 0.5544], ["Ga", 0.8335, 0.501, 0.5533], ["Ga", 0.0, 0.8338, 0.5536], ["Ga", 0.9996, 0.3327, 0.5534], ["N", 0.0, 0.5, 0.5401], ["N", 0.1667, 0.8333, 0.5401], ["N", 0.0, 0.0, 0.5401], ["N", 0.1667, 0.3333, 0.5401], ["N", 0.3333, 0.6667, 0.5401], ["N", 0.3333, 0.1667, 0.5401], ["N", 0.5, 0.5, 0.5401], ["N", 0.6667, 0.8333, 0.5401], ["N", 0.5, 0.0, 0.5401], ["N", 0.6667, 0.3333, 0.5401], ["N", 0.8333, 0.6667, 0.5401], ["N", 0.8333, 0.1667, 0.5401], ["Ga", 0.0, 0.5, 0.4975], ["Ga", 0.1667, 0.8333, 0.4975], ["Ga", 0.0, 0.0, 0.4975], ["Ga", 0.1667, 0.3333, 0.4975], ["Ga", 0.3333, 0.6667, 0.4975], ["Ga", 0.3333, 0.1667, 0.4975], ["Ga", 0.5, 0.5, 0.4975], ["Ga", 0.6667, 0.8333, 0.4975], ["Ga", 0.5, 0.0, 0.4975], ["Ga", 0.6667, 0.3333, 0.4975], ["Ga", 0.8333, 0.6667, 0.4975], ["Ga", 0.8333, 0.1667, 0.4975], ["N", 0.1667, 0.6667, 0.4836], ["N", 0.3333, 1.0, 0.4836], ["N", 0.1667, 0.1667, 0.4836], ["N", 0.3333, 0.5, 0.4836], ["N", 0.5, 0.8333, 0.4836], ["N", 0.5, 0.3333, 0.4836], ["N", 0.6667, 0.6667, 0.4836], ["N", 0.8333, 1.0, 0.4836], ["N", 0.6667, 0.1667, 0.4836], ["N", 0.8333, 0.5, 0.4836], ["N", 0.0, 0.8333, 0.4836], ["N", 1.0, 0.3333, 0.4836], ["Ga", 0.1667, 0.6667, 0.441], ["Ga", 0.3333, 1.0, 0.441], ["Ga", 0.1667, 0.1667, 0.441], ["Ga", 0.3333, 0.5, 0.441], ["Ga", 0.5, 0.8333, 0.441], ["Ga", 0.5, 0.3333, 0.441], ["Ga", 0.6667, 0.6667, 0.441], ["Ga", 0.8333, 1.0, 0.441], ["Ga", 0.6667, 0.1667, 0.441], ["Ga", 0.8333, 0.5, 0.441], ["Ga", 0.0, 0.8333, 0.441], ["Ga", 1.0, 0.3333, 0.441], ["N", 0.0, 0.5, 0.4271], ["N", 0.1667, 0.8333, 0.4271], ["N", 0.0, 0.0, 0.4271], ["N", 0.1667, 0.3333, 0.4271], ["N", 0.3333, 0.6667, 0.4271], ["N", 0.3333, 0.1667, 0.4271], ["N", 0.5, 0.5, 0.4271], ["N", 0.6667, 0.8333, 0.4271], ["N", 0.5, 0.0, 0.4271], ["N", 0.6667, 0.3333, 0.4271], ["N", 0.8333, 0.6667, 0.4271], ["N", 0.8333, 0.1667, 0.4271], ["Ga", 0.0, 0.5, 0.3845], ["Ga", 0.1667, 0.8333, 0.3845], ["Ga", 0.0, 0.0, 0.3845], ["Ga", 0.1667, 0.3333, 0.3845], ["Ga", 0.3333, 0.6667, 0.3845], ["Ga", 0.3333, 0.1667, 0.3845], ["Ga", 0.5, 0.5, 0.3845], ["Ga", 0.6667, 0.8333, 0.3845], ["Ga", 0.5, 0.0, 0.3845], ["Ga", 0.6667, 0.3333, 0.3845], ["Ga", 0.8333, 0.6667, 0.3845], ["Ga", 0.8333, 0.1667, 0.3845], ["N", 0.1667, 0.6667, 0.3706], ["N", 0.3333, 1.0, 0.3706], ["N", 0.1667, 0.1667, 0.3706], ["N", 0.3333, 0.5, 0.3706], ["N", 0.5, 0.8333, 0.3706], ["N", 0.5, 0.3333, 0.3706], ["N", 0.6667, 0.6667, 0.3706], ["N", 0.8333, 1.0, 0.3706], ["N", 0.6667, 0.1667, 0.3706], ["N", 0.8333, 0.5, 0.3706], ["N", 0.0, 0.8333, 0.3706], ["N", 1.0, 0.3333, 0.3706], ["H", 0.3333, 1.0, 0.3484], ["H", 0.1667, 0.1667, 0.3484], ["H", 0.3333, 0.5, 0.3484], ["H", 0.5, 0.8333, 0.3484], ["H", 0.6667, 0.6667, 0.3484], ["H", 0.6667, 0.1667, 0.3484], ["H", 0.8333, 0.5, 0.3484], ["H", 0.0, 0.8333, 0.3484], ["H", 1.0, 0.3333, 0.3484], ["Ga", 0.0058, 0.5017, 0.9995], ["Ga", 0.1666, 0.8347, 0.0024], ["Ga", 0.0053, 0.9971, 0.0032], ["Ga", 0.1682, 0.3327, 0.9959], ["Ga", 0.3348, 0.6696, 0.9991], ["Ga", 0.3338, 0.1657, 0.0004], ["Ga", 0.5003, 0.4953, 0.9982], ["Ga", 0.6655, 0.8318, 0.9999], ["Ga", 0.5013, 0.0051, 0.0012], ["Ga", 0.6695, 0.3341, 0.9998], ["Ga", 0.8353, 0.6668, 0.9998], ["Ga", 0.837, 0.1664, 0.9977], ["N", 0.1699, 0.6678, 0.0143], ["N", 0.3348, 0.0012, 0.0153], ["N", 0.1692, 0.1708, 0.0141], ["N", 0.3342, 0.5006, 0.0116], ["N", 0.5014, 0.8349, 0.014], ["N", 0.5023, 0.3313, 0.0139], ["N", 0.6644, 0.6647, 0.013], ["N", 0.8342, 0.9983, 0.013], ["N", 0.6726, 0.1695, 0.0135], ["N", 0.8363, 0.5, 0.0134], ["N", 0.9979, 0.8286, 0.0163], ["N", 0.0032, 0.3322, 0.0128], ["Ga", 0.1672, 0.6664, 0.0565], ["Ga", 0.3337, 0.0005, 0.057], ["Ga", 0.1678, 0.1688, 0.0563], ["Ga", 0.3331, 0.4996, 0.055], ["Ga", 0.4999, 0.8331, 0.0563], ["Ga", 0.5005, 0.3332, 0.0562], ["Ga", 0.6661, 0.6661, 0.0558], ["Ga", 0.8329, 0.0001, 0.0561], ["Ga", 0.6682, 0.1676, 0.0561], ["Ga", 0.834, 0.5001, 0.056], ["Ga", 0.9993, 0.832, 0.0576], ["Ga", 0.0009, 0.3329, 0.0553], ["N", 0.0, 0.5, 0.0704], ["N", 0.1667, 0.8333, 0.0704], ["N", 0.0, 0.0, 0.0704], ["N", 0.1667, 0.3333, 0.0704], ["N", 0.3333, 0.6667, 0.0704], ["N", 0.3333, 0.1667, 0.0704], ["N", 0.5, 0.5, 0.0704], ["N", 0.6667, 0.8333, 0.0704], ["N", 0.5, 0.0, 0.0704], ["N", 0.6667, 0.3333, 0.0704], ["N", 0.8333, 0.6667, 0.0704], ["N", 0.8333, 0.1667, 0.0704], ["Ga", 0.0, 0.5, 0.113], ["Ga", 0.1667, 0.8333, 0.113], ["Ga", 0.0, 0.0, 0.113], ["Ga", 0.1667, 0.3333, 0.113], ["Ga", 0.3333, 0.6667, 0.113], ["Ga", 0.3333, 0.1667, 0.113], ["Ga", 0.5, 0.5, 0.113], ["Ga", 0.6667, 0.8333, 0.113], ["Ga", 0.5, 0.0, 0.113], ["Ga", 0.6667, 0.3333, 0.113], ["Ga", 0.8333, 0.6667, 0.113], ["Ga", 0.8333, 0.1667, 0.113], ["N", 0.1667, 0.6667, 0.127], ["N", 0.3333, 1.0, 0.127], ["N", 0.1667, 0.1667, 0.127], ["N", 0.3333, 0.5, 0.127], ["N", 0.5, 0.8333, 0.127], ["N", 0.5, 0.3333, 0.127], ["N", 0.6667, 0.6667, 0.127], ["N", 0.8333, 1.0, 0.127], ["N", 0.6667, 0.1667, 0.127], ["N", 0.8333, 0.5, 0.127], ["N", 0.0, 0.8333, 0.127], ["N", 1.0, 0.3333, 0.127], ["Ga", 0.1667, 0.6667, 0.1696], ["Ga", 0.3333, 1.0, 0.1696], ["Ga", 0.1667, 0.1667, 0.1696], ["Ga", 0.3333, 0.5, 0.1696], ["Ga", 0.5, 0.8333, 0.1696], ["Ga", 0.5, 0.3333, 0.1696], ["Ga", 0.6667, 0.6667, 0.1696], ["Ga", 0.8333, 1.0, 0.1696], ["Ga", 0.6667, 0.1667, 0.1696], ["Ga", 0.8333, 0.5, 0.1696], ["Ga", 0.0, 0.8333, 0.1696], ["Ga", 1.0, 0.3333, 0.1696], ["N", 0.0, 0.5, 0.1835], ["N", 0.1667, 0.8333, 0.1835], ["N", 0.0, 0.0, 0.1835], ["N", 0.1667, 0.3333, 0.1835], ["N", 0.3333, 0.6667, 0.1835], ["N", 0.3333, 0.1667, 0.1835], ["N", 0.5, 0.5, 0.1835], ["N", 0.6667, 0.8333, 0.1835], ["N", 0.5, 0.0, 0.1835], ["N", 0.6667, 0.3333, 0.1835], ["N", 0.8333, 0.6667, 0.1835], ["N", 0.8333, 0.1667, 0.1835], ["Ga", 0.0, 0.5, 0.2261], ["Ga", 0.1667, 0.8333, 0.2261], ["Ga", 0.0, 0.0, 0.2261], ["Ga", 0.1667, 0.3333, 0.2261], ["Ga", 0.3333, 0.6667, 0.2261], ["Ga", 0.3333, 0.1667, 0.2261], ["Ga", 0.5, 0.5, 0.2261], ["Ga", 0.6667, 0.8333, 0.2261], ["Ga", 0.5, 0.0, 0.2261], ["Ga", 0.6667, 0.3333, 0.2261], ["Ga", 0.8333, 0.6667, 0.2261], ["Ga", 0.8333, 0.1667, 0.2261], ["N", 0.1667, 0.6667, 0.24], ["N", 0.3333, 1.0, 0.24], ["N", 0.1667, 0.1667, 0.24], ["N", 0.3333, 0.5, 0.24], ["N", 0.5, 0.8333, 0.24], ["N", 0.5, 0.3333, 0.24], ["N", 0.6667, 0.6667, 0.24], ["N", 0.8333, 1.0, 0.24], ["N", 0.6667, 0.1667, 0.24], ["N", 0.8333, 0.5, 0.24], ["N", 0.0, 0.8333, 0.24], ["N", 1.0, 0.3333, 0.24], ["H", 0.3333, 1.0, 0.2622], ["H", 0.1667, 0.1667, 0.2622], ["H", 0.3333, 0.5, 0.2622], ["H", 0.5, 0.8333, 0.2622], ["H", 0.6667, 0.6667, 0.2622], ["H", 0.6667, 0.1667, 0.2622], ["H", 0.8333, 0.5, 0.2622], ["H", 0.0, 0.8333, 0.2622], ["H", 1.0, 0.3333, 0.2622], ["O", 0.1391, 0.3553, 0.6505], ["O", 0.6765, 0.3857, 0.6478], ["O", 0.6116, 0.4632, 0.6967], ["Ge", 0.4166, 0.7231, 0.8868], ["O", 0.6958, 0.6558, 0.8441], ["Sm", 0.4694, 0.0489, 0.7608], ["O", 0.3492, 0.7119, 0.9585], ["O", 0.7564, 0.4714, 0.8159], ["Ge", 0.1786, 0.009, 0.9438], ["O", 0.4744, 0.6521, 0.731], ["O", 0.5358, 0.6681, 0.8893], ["O", 0.4835, 0.8823, 0.909], ["Ge", 0.5495, 0.3676, 0.9388], ["O", 0.8492, 0.1656, 0.9573], ["Ge", 0.0213, 0.8451, 0.668], ["O", 0.7435, 0.9405, 0.8256], ["Ge", 0.5651, 0.8902, 0.826], ["O", 0.2969, 0.3819, 0.8948], ["Sm", 0.8333, 0.8576, 0.8634], ["O", 0.4117, 0.8313, 0.7554], ["Sm", 0.5715, 0.4037, 0.7433], ["O", 0.678, 0.1947, 0.9036], ["O", 0.2864, 0.9058, 0.8579], ["O", 0.246, 0.9881, 0.7473], ["O", 0.9909, 0.4875, 0.6477], ["O", 0.5092, 0.0105, 0.9612], ["O", 0.9809, 0.3044, 0.736], ["Ge", 0.124, 0.8462, 0.7682], ["O", 0.2059, 0.5052, 0.7729], ["O", 0.1572, 0.8477, 0.9632], ["O", 0.9358, 0.5835, 0.9133], ["O", 0.376, 0.2309, 0.6528], ["O", 0.8413, 0.1408, 0.6493], ["O", 0.8421, 0.2926, 0.7957], ["Sm", 0.8552, 0.5125, 0.683], ["Ge", 0.4113, 0.2713, 0.8138], ["Ge", 0.1732, 0.288, 0.9207], ["O", 0.0912, 0.6845, 0.7574], ["O", 0.4841, 0.4536, 0.9592], ["O", 0.9545, 0.7932, 0.7026], ["Ge", 0.1451, 0.514, 0.6684], ["O", 0.8637, 0.8065, 0.908], ["Sm", 0.0633, 0.0262, 0.8101], ["O", 0.5838, 0.0333, 0.8557], ["O", 0.0192, 0.2814, 0.9012], ["O", 0.3425, 0.2998, 0.7366], ["Ge", 0.5314, 0.7682, 0.7605], ["Sm", 0.0177, 0.1641, 0.6781], ["O", 0.1679, 0.3431, 0.9556], ["Ge", 0.0256, 0.2603, 0.8619], ["Sm", 0.1597, 0.2977, 0.7562], ["Sm", 0.6712, 0.2416, 0.8258], ["O", 0.3891, 0.8302, 0.6955], ["O", 0.78, 0.9918, 0.8921], ["Ge", 0.1507, 0.8162, 0.8352], ["Ge", 0.5046, 0.8639, 0.9473], ["O", 0.8511, 0.2364, 0.856], ["O", 0.2519, 0.4996, 0.697], ["Ge", 0.7265, 0.1044, 0.8802], ["Sm", 0.239, 0.6397, 0.7319], ["O", 0.2439, 0.0016, 0.6894], ["Ge", 0.3287, 0.9179, 0.6737], ["Sm", 0.9328, 0.5081, 0.7867], ["O", 0.465, 0.2262, 0.8464], ["Sm", 0.794, 0.0851, 0.7823], ["Sm", 0.4197, 0.0621, 0.8896], ["Sm", 0.1552, 0.6983, 0.9306], ["O", 0.4967, 0.7343, 0.7986], ["O", 0.8861, 0.6906, 0.6498], ["O", 0.7092, 0.8845, 0.757], ["O", 0.663, 0.5095, 0.9129], ["O", 0.4778, 0.0155, 0.6513], ["O", 0.0232, 0.9916, 0.6511], ["O", 0.0772, 0.5859, 0.696], ["O", 0.2428, 0.6368, 0.8945], ["O", 0.0216, 0.5107, 0.96], ["O", 0.6743, 0.3402, 0.9581], ["Ge", 0.8176, 0.2875, 0.7299], ["O", 0.0206, 0.9822, 0.9639], ["O", 0.4613, 0.2664, 0.9086], ["O", 0.0065, 0.8417, 0.8401], ["O", 0.4744, 0.4498, 0.8232], ["O", 0.5022, 0.5173, 0.6494], ["O", 0.1138, 0.1116, 0.7163], ["O", 0.1122, 0.106, 0.9184], ["O", 0.5172, 0.2504, 0.7872], ["O", 0.815, 0.6751, 0.961], ["O", 0.4707, 0.1746, 0.7221], ["O", 0.0105, 0.1012, 0.8504], ["Sm", 0.869, 0.9905, 0.9356], ["O", 0.2493, 0.2192, 0.7989], ["Ge", 0.6599, 0.5614, 0.8124], ["Sm", 0.4676, 0.6586, 0.681], ["O", 0.622, 0.8366, 0.6539], ["O", 0.834, 0.0196, 0.7018], ["O", 0.9896, 0.0975, 0.7732], ["O", 0.4263, 0.7595, 0.8476], ["O", 0.653, 0.8516, 0.9581], ["Sm", 0.8635, 0.3456, 0.9329], ["Ge", 0.2874, 0.127, 0.7201], ["Ge", 0.8284, 0.6492, 0.9245], ["O", 0.3239, 0.1522, 0.9606], ["O", 0.7845, 0.2824, 0.6927], ["O", 0.1427, 0.394, 0.8405], ["O", 0.2169, 0.9237, 0.8014], ["O", 0.6495, 0.5791, 0.7753], ["O", 0.6859, 0.1261, 0.7441], ["Ge", 0.5287, 0.3819, 0.6639], ["O", 0.8008, 0.4318, 0.7425], ["O", 0.9705, 0.8472, 0.7738], ["Sm", 0.2685, 0.5791, 0.8172], ["O", 0.228, 0.9392, 0.9142], ["Sm", 0.5002, 0.4607, 0.8781], ["Sm", 0.9056, 0.9246, 0.7341], ["Sm", 0.6752, 0.0415, 0.6799], ["O", 0.5746, 0.0233, 0.8013], ["O", 0.1099, 0.6521, 0.8202], ["O", 0.3, 0.6468, 0.6492], ["O", 0.1685, 0.8301, 0.6505]]}, "structure_after_r2scan": {"lattice_angstrom": [[9.567, 5.524, 0.0], [-9.567, 5.524, 0.0], [0.0, 0.0, 45.953]], "sites_fractional": [["Ga", 0.997, 0.4975, 0.6078], ["Ga", 0.166, 0.8309, 0.6075], ["Ga", 0.9998, 0.9985, 0.6105], ["Ga", 0.1626, 0.338, 0.61], ["Ga", 0.3302, 0.6661, 0.6097], ["Ga", 0.3357, 0.1744, 0.6123], ["Ga", 0.4993, 0.504, 0.6069], ["Ga", 0.6623, 0.8355, 0.6146], ["Ga", 0.4945, 0.0006, 0.6102], ["Ga", 0.6685, 0.3368, 0.6087], ["Ga", 0.8368, 0.67, 0.61], ["Ga", 0.8334, 0.164, 0.6106], ["N", 0.1655, 0.6658, 0.595], ["N", 0.3301, 0.0048, 0.5969], ["N", 0.1666, 0.1699, 0.5982], ["N", 0.3308, 0.5011, 0.5954], ["N", 0.4971, 0.8349, 0.5971], ["N", 0.5, 0.3352, 0.5956], ["N", 0.6696, 0.6728, 0.5974], ["N", 0.8314, 0.9942, 0.5971], ["N", 0.6647, 0.1661, 0.5974], ["N", 0.833, 0.5029, 0.5954], ["N", 0.0024, 0.836, 0.5956], ["N", 0.9948, 0.33, 0.5948], ["Ga", 0.1669, 0.6663, 0.5532], ["Ga", 0.3334, 0.0015, 0.5541], ["Ga", 0.1669, 0.1672, 0.5548], ["Ga", 0.3323, 0.5, 0.5534], ["Ga", 0.5004, 0.8335, 0.5546], ["Ga", 0.4996, 0.3329, 0.5536], ["Ga", 0.6681, 0.6692, 0.5546], ["Ga", 0.8325, 0.9983, 0.5547], ["Ga", 0.6669, 0.1664, 0.5544], ["Ga", 0.8334, 0.5008, 0.5534], ["Ga", 0.0, 0.8339, 0.5535], ["Ga", 0.9991, 0.3322, 0.5534], ["N", 0.0, 0.5, 0.5401], ["N", 0.1667, 0.8333, 0.5401], ["N", 0.0, 0.0, 0.5401], ["N", 0.1667, 0.3333, 0.5401], ["N", 0.3333, 0.6667, 0.5401], ["N", 0.3333, 0.1667, 0.5401], ["N", 0.5, 0.5, 0.5401], ["N", 0.6667, 0.8333, 0.5401], ["N", 0.5, 0.0, 0.5401], ["N", 0.6667, 0.3333, 0.5401], ["N", 0.8333, 0.6667, 0.5401], ["N", 0.8333, 0.1667, 0.5401], ["Ga", 0.0, 0.5, 0.4975], ["Ga", 0.1667, 0.8333, 0.4975], ["Ga", 0.0, 0.0, 0.4975], ["Ga", 0.1667, 0.3333, 0.4975], ["Ga", 0.3333, 0.6667, 0.4975], ["Ga", 0.3333, 0.1667, 0.4975], ["Ga", 0.5, 0.5, 0.4975], ["Ga", 0.6667, 0.8333, 0.4975], ["Ga", 0.5, 0.0, 0.4975], ["Ga", 0.6667, 0.3333, 0.4975], ["Ga", 0.8333, 0.6667, 0.4975], ["Ga", 0.8333, 0.1667, 0.4975], ["N", 0.1667, 0.6667, 0.4836], ["N", 0.3333, 1.0, 0.4836], ["N", 0.1667, 0.1667, 0.4836], ["N", 0.3333, 0.5, 0.4836], ["N", 0.5, 0.8333, 0.4836], ["N", 0.5, 0.3333, 0.4836], ["N", 0.6667, 0.6667, 0.4836], ["N", 0.8333, 1.0, 0.4836], ["N", 0.6667, 0.1667, 0.4836], ["N", 0.8333, 0.5, 0.4836], ["N", 0.0, 0.8333, 0.4836], ["N", 1.0, 0.3333, 0.4836], ["Ga", 0.1667, 0.6667, 0.441], ["Ga", 0.3333, 1.0, 0.441], ["Ga", 0.1667, 0.1667, 0.441], ["Ga", 0.3333, 0.5, 0.441], ["Ga", 0.5, 0.8333, 0.441], ["Ga", 0.5, 0.3333, 0.441], ["Ga", 0.6667, 0.6667, 0.441], ["Ga", 0.8333, 1.0, 0.441], ["Ga", 0.6667, 0.1667, 0.441], ["Ga", 0.8333, 0.5, 0.441], ["Ga", 0.0, 0.8333, 0.441], ["Ga", 1.0, 0.3333, 0.441], ["N", 0.0, 0.5, 0.4271], ["N", 0.1667, 0.8333, 0.4271], ["N", 0.0, 0.0, 0.4271], ["N", 0.1667, 0.3333, 0.4271], ["N", 0.3333, 0.6667, 0.4271], ["N", 0.3333, 0.1667, 0.4271], ["N", 0.5, 0.5, 0.4271], ["N", 0.6667, 0.8333, 0.4271], ["N", 0.5, 0.0, 0.4271], ["N", 0.6667, 0.3333, 0.4271], ["N", 0.8333, 0.6667, 0.4271], ["N", 0.8333, 0.1667, 0.4271], ["Ga", 0.0, 0.5, 0.3845], ["Ga", 0.1667, 0.8333, 0.3845], ["Ga", 0.0, 0.0, 0.3845], ["Ga", 0.1667, 0.3333, 0.3845], ["Ga", 0.3333, 0.6667, 0.3845], ["Ga", 0.3333, 0.1667, 0.3845], ["Ga", 0.5, 0.5, 0.3845], ["Ga", 0.6667, 0.8333, 0.3845], ["Ga", 0.5, 0.0, 0.3845], ["Ga", 0.6667, 0.3333, 0.3845], ["Ga", 0.8333, 0.6667, 0.3845], ["Ga", 0.8333, 0.1667, 0.3845], ["N", 0.1667, 0.6667, 0.3706], ["N", 0.3333, 1.0, 0.3706], ["N", 0.1667, 0.1667, 0.3706], ["N", 0.3333, 0.5, 0.3706], ["N", 0.5, 0.8333, 0.3706], ["N", 0.5, 0.3333, 0.3706], ["N", 0.6667, 0.6667, 0.3706], ["N", 0.8333, 1.0, 0.3706], ["N", 0.6667, 0.1667, 0.3706], ["N", 0.8333, 0.5, 0.3706], ["N", 0.0, 0.8333, 0.3706], ["N", 1.0, 0.3333, 0.3706], ["H", 0.3333, 1.0, 0.3484], ["H", 0.1667, 0.1667, 0.3484], ["H", 0.3333, 0.5, 0.3484], ["H", 0.5, 0.8333, 0.3484], ["H", 0.6667, 0.6667, 0.3484], ["H", 0.6667, 0.1667, 0.3484], ["H", 0.8333, 0.5, 0.3484], ["H", 0.0, 0.8333, 0.3484], ["H", 1.0, 0.3333, 0.3484], ["Ga", 0.0045, 0.501, 0.9996], ["Ga", 0.1672, 0.8336, 0.0029], ["Ga", 0.006, 0.9961, 0.004], ["Ga", 0.1673, 0.3323, 0.9973], ["Ga", 0.3339, 0.6678, 0.9999], ["Ga", 0.3346, 0.1656, 0.0014], ["Ga", 0.4991, 0.4947, 0.9989], ["Ga", 0.665, 0.8312, 0.0005], ["Ga", 0.5005, 0.0035, 0.0013], ["Ga", 0.6677, 0.3326, 0.0008], ["Ga", 0.8344, 0.6645, 0.0016], ["Ga", 0.8357, 0.1676, 0.9991], ["N", 0.1693, 0.6665, 0.0145], ["N", 0.3353, 0.001, 0.0157], ["N", 0.1697, 0.1702, 0.0145], ["N", 0.3336, 0.4996, 0.0123], ["N", 0.5009, 0.834, 0.0143], ["N", 0.5018, 0.3317, 0.0146], ["N", 0.6637, 0.6642, 0.0134], ["N", 0.8348, 0.9981, 0.0131], ["N", 0.6702, 0.1677, 0.0141], ["N", 0.8352, 0.4972, 0.0142], ["N", 0.9985, 0.8274, 0.0167], ["N", 0.003, 0.3326, 0.0134], ["Ga", 0.1669, 0.6661, 0.0566], ["Ga", 0.334, 0.0005, 0.0573], ["Ga", 0.1679, 0.1688, 0.0566], ["Ga", 0.333, 0.4996, 0.0554], ["Ga", 0.4997, 0.8332, 0.0565], ["Ga", 0.5005, 0.3333, 0.0566], ["Ga", 0.6657, 0.6661, 0.0561], ["Ga", 0.8329, 0.0001, 0.0562], ["Ga", 0.6675, 0.1671, 0.0564], ["Ga", 0.8339, 0.4994, 0.0564], ["Ga", 0.9996, 0.8319, 0.0579], ["Ga", 0.0009, 0.3333, 0.0557], ["N", 0.0, 0.5, 0.0704], ["N", 0.1667, 0.8333, 0.0704], ["N", 0.0, 0.0, 0.0704], ["N", 0.1667, 0.3333, 0.0704], ["N", 0.3333, 0.6667, 0.0704], ["N", 0.3333, 0.1667, 0.0704], ["N", 0.5, 0.5, 0.0704], ["N", 0.6667, 0.8333, 0.0704], ["N", 0.5, 0.0, 0.0704], ["N", 0.6667, 0.3333, 0.0704], ["N", 0.8333, 0.6667, 0.0704], ["N", 0.8333, 0.1667, 0.0704], ["Ga", 0.0, 0.5, 0.113], ["Ga", 0.1667, 0.8333, 0.113], ["Ga", 0.0, 0.0, 0.113], ["Ga", 0.1667, 0.3333, 0.113], ["Ga", 0.3333, 0.6667, 0.113], ["Ga", 0.3333, 0.1667, 0.113], ["Ga", 0.5, 0.5, 0.113], ["Ga", 0.6667, 0.8333, 0.113], ["Ga", 0.5, 0.0, 0.113], ["Ga", 0.6667, 0.3333, 0.113], ["Ga", 0.8333, 0.6667, 0.113], ["Ga", 0.8333, 0.1667, 0.113], ["N", 0.1667, 0.6667, 0.127], ["N", 0.3333, 1.0, 0.127], ["N", 0.1667, 0.1667, 0.127], ["N", 0.3333, 0.5, 0.127], ["N", 0.5, 0.8333, 0.127], ["N", 0.5, 0.3333, 0.127], ["N", 0.6667, 0.6667, 0.127], ["N", 0.8333, 1.0, 0.127], ["N", 0.6667, 0.1667, 0.127], ["N", 0.8333, 0.5, 0.127], ["N", 0.0, 0.8333, 0.127], ["N", 1.0, 0.3333, 0.127], ["Ga", 0.1667, 0.6667, 0.1696], ["Ga", 0.3333, 1.0, 0.1696], ["Ga", 0.1667, 0.1667, 0.1696], ["Ga", 0.3333, 0.5, 0.1696], ["Ga", 0.5, 0.8333, 0.1696], ["Ga", 0.5, 0.3333, 0.1696], ["Ga", 0.6667, 0.6667, 0.1696], ["Ga", 0.8333, 1.0, 0.1696], ["Ga", 0.6667, 0.1667, 0.1696], ["Ga", 0.8333, 0.5, 0.1696], ["Ga", 0.0, 0.8333, 0.1696], ["Ga", 1.0, 0.3333, 0.1696], ["N", 0.0, 0.5, 0.1835], ["N", 0.1667, 0.8333, 0.1835], ["N", 0.0, 0.0, 0.1835], ["N", 0.1667, 0.3333, 0.1835], ["N", 0.3333, 0.6667, 0.1835], ["N", 0.3333, 0.1667, 0.1835], ["N", 0.5, 0.5, 0.1835], ["N", 0.6667, 0.8333, 0.1835], ["N", 0.5, 0.0, 0.1835], ["N", 0.6667, 0.3333, 0.1835], ["N", 0.8333, 0.6667, 0.1835], ["N", 0.8333, 0.1667, 0.1835], ["Ga", 0.0, 0.5, 0.2261], ["Ga", 0.1667, 0.8333, 0.2261], ["Ga", 0.0, 0.0, 0.2261], ["Ga", 0.1667, 0.3333, 0.2261], ["Ga", 0.3333, 0.6667, 0.2261], ["Ga", 0.3333, 0.1667, 0.2261], ["Ga", 0.5, 0.5, 0.2261], ["Ga", 0.6667, 0.8333, 0.2261], ["Ga", 0.5, 0.0, 0.2261], ["Ga", 0.6667, 0.3333, 0.2261], ["Ga", 0.8333, 0.6667, 0.2261], ["Ga", 0.8333, 0.1667, 0.2261], ["N", 0.1667, 0.6667, 0.24], ["N", 0.3333, 1.0, 0.24], ["N", 0.1667, 0.1667, 0.24], ["N", 0.3333, 0.5, 0.24], ["N", 0.5, 0.8333, 0.24], ["N", 0.5, 0.3333, 0.24], ["N", 0.6667, 0.6667, 0.24], ["N", 0.8333, 1.0, 0.24], ["N", 0.6667, 0.1667, 0.24], ["N", 0.8333, 0.5, 0.24], ["N", 0.0, 0.8333, 0.24], ["N", 1.0, 0.3333, 0.24], ["H", 0.3333, 1.0, 0.2622], ["H", 0.1667, 0.1667, 0.2622], ["H", 0.3333, 0.5, 0.2622], ["H", 0.5, 0.8333, 0.2622], ["H", 0.6667, 0.6667, 0.2622], ["H", 0.6667, 0.1667, 0.2622], ["H", 0.8333, 0.5, 0.2622], ["H", 0.0, 0.8333, 0.2622], ["H", 1.0, 0.3333, 0.2622], ["O", 0.1378, 0.3528, 0.6492], ["O", 0.6706, 0.3696, 0.6485], ["O", 0.594, 0.4622, 0.6947], ["Ge", 0.4172, 0.7118, 0.8873], ["O", 0.654, 0.6422, 0.8447], ["Sm", 0.4637, 0.0331, 0.7593], ["O", 0.3483, 0.7023, 0.9592], ["O", 0.7286, 0.4573, 0.8261], ["Ge", 0.1823, 0.0095, 0.9448], ["O", 0.4927, 0.6185, 0.7348], ["O", 0.5414, 0.6651, 0.8937], ["O", 0.4685, 0.8678, 0.9098], ["Ge", 0.5312, 0.3512, 0.9409], ["O", 0.8409, 0.1691, 0.959], ["Ge", 0.0265, 0.8439, 0.6679], ["O", 0.7513, 0.9337, 0.8251], ["Ge", 0.57, 0.8743, 0.825], ["O", 0.2899, 0.385, 0.8959], ["Sm", 0.813, 0.8325, 0.8672], ["O", 0.4164, 0.8107, 0.7546], ["Sm", 0.5602, 0.4068, 0.7419], ["O", 0.6663, 0.1883, 0.8999], ["O", 0.2648, 0.8666, 0.86], ["O", 0.2342, 0.9736, 0.7477], ["O", 0.997, 0.491, 0.6471], ["O", 0.5061, 0.0024, 0.9613], ["O", 0.9697, 0.2884, 0.7412], ["Ge", 0.1211, 0.8311, 0.7697], ["O", 0.2264, 0.4922, 0.774], ["O", 0.1701, 0.8528, 0.964], ["O", 0.9312, 0.5811, 0.9121], ["O", 0.3683, 0.2145, 0.6527], ["O", 0.8286, 0.1274, 0.6489], ["O", 0.8183, 0.3006, 0.793], ["Sm", 0.8594, 0.5167, 0.683], ["Ge", 0.3949, 0.2493, 0.8129], ["Ge", 0.1721, 0.2878, 0.9221], ["O", 0.0911, 0.67, 0.7588], ["O", 0.4769, 0.4505, 0.96], ["O", 0.9506, 0.7701, 0.7014], ["Ge", 0.1497, 0.5104, 0.6676], ["O", 0.8591, 0.8002, 0.9123], ["Sm", 0.0336, 0.994, 0.8128], ["O", 0.5746, 0.0109, 0.8549], ["O", 0.009, 0.2627, 0.9029], ["O", 0.3336, 0.2759, 0.7358], ["Ge", 0.5322, 0.7469, 0.7617], ["Sm", 0.0077, 0.1669, 0.6799], ["O", 0.1579, 0.3346, 0.9571], ["Ge", 0.0173, 0.2344, 0.8639], ["Sm", 0.1596, 0.2771, 0.7588], ["Sm", 0.6606, 0.2285, 0.8278], ["O", 0.3924, 0.8273, 0.6965], ["O", 0.7616, 0.9768, 0.8941], ["Ge", 0.131, 0.7861, 0.8365], ["Ge", 0.5016, 0.8549, 0.9478], ["O", 0.8474, 0.2152, 0.8555], ["O", 0.2511, 0.4828, 0.6963], ["Ge", 0.7152, 0.0889, 0.8795], ["Sm", 0.2348, 0.6174, 0.7336], ["O", 0.2254, 0.9711, 0.6887], ["Ge", 0.3208, 0.8965, 0.6725], ["Sm", 0.8873, 0.5234, 0.7866], ["O", 0.4406, 0.2067, 0.8465], ["Sm", 0.7972, 0.0922, 0.7796], ["Sm", 0.4081, 0.05, 0.8883], ["Sm", 0.1565, 0.6971, 0.9288], ["O", 0.5009, 0.7158, 0.7996], ["O", 0.8835, 0.6924, 0.6491], ["O", 0.7048, 0.8742, 0.7578], ["O", 0.6575, 0.4948, 0.9149], ["O", 0.4677, 0.0021, 0.6505], ["O", 0.0244, 0.99, 0.6517], ["O", 0.0828, 0.5785, 0.6959], ["O", 0.2409, 0.6178, 0.8924], ["O", 0.0174, 0.5101, 0.9602], ["O", 0.6588, 0.3256, 0.9594], ["Ge", 0.82, 0.2884, 0.7294], ["O", 0.0253, 0.9793, 0.965], ["O", 0.4493, 0.2568, 0.9095], ["O", 0.9817, 0.8017, 0.8417], ["O", 0.4512, 0.43, 0.8184], ["O", 0.4944, 0.5008, 0.6471], ["O", 0.1061, 0.0922, 0.7152], ["O", 0.1215, 0.1093, 0.9201], ["O", 0.5068, 0.2356, 0.787], ["O", 0.8155, 0.6527, 0.9629], ["O", 0.4586, 0.1543, 0.7178], ["O", 0.0037, 0.0727, 0.8563], ["Sm", 0.8753, 0.0038, 0.9368], ["O", 0.2296, 0.1862, 0.7994], ["Ge", 0.6383, 0.544, 0.8149], ["Sm", 0.4795, 0.6399, 0.6819], ["O", 0.6203, 0.8248, 0.6537], ["O", 0.8216, 0.0, 0.7026], ["O", 0.9803, 0.0686, 0.7724], ["O", 0.4351, 0.745, 0.8481], ["O", 0.6524, 0.8483, 0.9589], ["Sm", 0.8509, 0.345, 0.9319], ["Ge", 0.2764, 0.1051, 0.7182], ["Ge", 0.8206, 0.6384, 0.9262], ["O", 0.3323, 0.1549, 0.9613], ["O", 0.816, 0.2814, 0.6916], ["O", 0.1316, 0.3557, 0.8399], ["O", 0.2054, 0.9027, 0.8036], ["O", 0.6857, 0.5669, 0.7783], ["O", 0.6801, 0.1222, 0.74], ["Ge", 0.5206, 0.3674, 0.6625], ["O", 0.7922, 0.4298, 0.7378], ["O", 0.9556, 0.8068, 0.7755], ["Sm", 0.2557, 0.5589, 0.8198], ["O", 0.2164, 0.9337, 0.9143], ["Sm", 0.4942, 0.4479, 0.8788], ["Sm", 0.898, 0.8998, 0.7341], ["Sm", 0.66, 0.032, 0.6823], ["O", 0.5715, 0.0045, 0.8004], ["O", 0.0859, 0.6239, 0.8207], ["O", 0.3054, 0.646, 0.6496], ["O", 0.1633, 0.8145, 0.6491]]}, "definitions": "The barrier for holes is the channel's valence edge less the insulator's, and that for electrons is the insulator's conduction edge less the channel's. By our own rule, the glass's valence edge passes over one filled level for every 20 anions, which in oxides usually puts it 0.2 to 0.7 eV under the highest, and with nitrogen can put it further. Its conduction edge passes over up to as many empty levels that are spread over fewer than ten atoms.", "run_times": ["r²SCAN and HSE06 on the channel's crystal in our DFT code (4 atoms): 11 s on 16 vCPUs (Intel Xeon).", "melt, quench and vibrations of the glass with PET-MAD, 6 runs (99 atoms): 1,603 to 1,769 s each on 4 vCPUs (AMD EPYC).", "r²SCAN relaxation of the glass in our DFT code, 6 runs (99 atoms): 178 to 341 s each on 16 vCPUs (AMD EPYC, Intel Xeon).", "levels of the glass in our DFT code, once with HSE06 and twice with dielectric-dependent PBE0, 6 runs (99 atoms): 287 to 642 s each on 16 vCPUs (AMD EPYC, Intel Xeon).", "melt and quench of the insulator on the channel with PET-MAD, 10 runs (287 atoms): 807 to 1,542 s each on 16 vCPUs (AMD EPYC, Intel Xeon).", "r²SCAN relaxation of the stack in our DFT code, 10 runs (377 atoms): 390 to 853 s each on 16 vCPUs (AMD EPYC, Intel Xeon)."]}